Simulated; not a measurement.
{"step": "AlH(acac)* → Al(acac)* + H*", "abbreviations": {"acac": "acetylacetonate, C5H7O2"}, "face": "RhAl(110)", "about": "Part of a network of reactions for the thermal atomic layer deposition of RhAl on itself. The slab was cut from the crystal at rev-vdW-DF2's lattice (a = 2.990 Å), and is 6.4 Å thick, with its lowest 50% of atoms held and Al and Rh outermost. In rev-vdW-DF2 it had the lowest surface energy of 8 endings of 5 low-index faces that aren't polar, each in its smallest cell, at chemical potentials midway between those of the film's equilibria with its two neighbouring solids. In rev-vdW-DF2's tests of this slab with Cl, CO and an adatom, a finer k-mesh than the energies' moved an energy of adsorption by up to 0.04 eV (2.3%), a wider cell (where the site was the same) by 0.009 eV (0.5%), and more held layers by 0.06 eV (3.7%), where the percentages are of those energies' mean size.", "method": "Plane-wave PAW DFT in our DFT code. rev-vdW-DF2 made the structures and vibrations, from starts that learned potentials proposed, and r²SCAN+rVV10, optB88-vdW and RPBE are single points on those structures. optB88-vdW is close kin to rev-vdW-DF2, so their agreement shows little, and RPBE has no dispersion, so it binds large fragments too weakly. A star marks what is adsorbed. Each fragment is alone in its cell on a clean face, where a film that grows is crowded and rough. Energies are electronic, with no zero-point energy unless they say so. The slab is Al32Rh32, with its lowest 32 atoms held, in a cell of 1.01 nm² by 25 Å, with a dipole correction. Its k-mesh is 2×2 shifted for structures and 3×3 for energies, which are extrapolated from a Gaussian smearing of 0.2 eV. Each energy had a search for lower electronic states. rev-vdW-DF2's also tested for a magnet, and the other methods have spin only where it found one. Wavenumbers are with the slab held still, so by the reduced mass the stretch of a bond to one of its atoms is too low, by up to about half where that atom is much the lighter. Reactants and products are each at their lowest found, and apart, from runs that aren't among those timed here. Atoms count as bonded within 1.22 times the sum of their covalent radii plus 0.1 Å, and hollows of different stacking aren't told apart.", "search": "The learned potential PET-MAD began 18 scans and 40 guesses with the bonds half made, and refined the lowest, which it also tried at 24 other places. Another learned potential climbed from 32 copies of the lowest tops. DFT tried 3 of the lowest paths, and a lower one may exist. Moves between sites and conformers are taken to be faster than the step. One calculator jumped between all these structures, which is the likely cause of any warning on its trajectory's energy.", "known_errors": ["Against 15 barriers of small molecules on Ru, Rh, Ir and NiAl, derived from measurements (three are those of functionals that match molecular beams, one of them RPBE), the mean absolute error was 0.41 eV (46% of the mean size) in rev-vdW-DF2, 0.50 (55%) in r²SCAN+rVV10, 0.35 (39%) in optB88-vdW and 0.16 (18%) in RPBE. On average rev-vdW-DF2 put the 7 from the gas 0.56 eV (77%) too low, the 5 splittings on the surface 0.29 eV (31%) too low and the 3 recombinations 0.28 eV (22%) too high. In rev-vdW-DF2, 29 differences between them of over 0.2 eV (0.87 on average) were 58% off, and 86% had the right sign. So rev-vdW-DF2 missed our pass mark (0.2 eV and 25%, with differences under 50% off and 85% right in sign). RPBE met it. Trends between faces are barely tested. No measured case had a halogen, a precursor or a large ligand, or was on Mo or a silicide.", "In all 26 whole reactions that were checked against tabulated enthalpies (of metal halides, carbonyls and RuO₄), all four methods put the way from the gaseous precursor to the film too far uphill, by a mean 1.6 to 1.9 eV a molecule (47% to 57% of the mean size). Their spread doesn't show this error, and how it's shared among the steps is unknown.", "A random 162 steps were searched again on PET-MAD alone, about three times as hard and from another seed. In rev-vdW-DF2 its top was over 0.1 eV lower (about 14% of a typical barrier) in 24, and that much higher in 11. Only 10 of the lower ones were converged saddles that lead to the products, and those were at most 0.5 eV lower.", "As a test of the program alone, VASP made r²SCAN+rVV10 single points on the same structures for 1099 steps of smaller fragments without spin. Its barriers differed from our DFT code's by a mean 0.004 eV (0.6% of their mean size), and by at most 0.03."], "outcome": "The top is a saddle that was converged on DFT's forces, with a negative curvature along its mode. DFT relaxations from its two sides gave the structures before and after it. Those could stop at 0.05 eV/Å, so either may be a shelf and no true minimum. The Al–H distance is already 2.08 Å in the minimum before this saddle, which is past what counts as a bond. ", "top_above_the_reactants_eV": {"rev-vdW-DF2": 0.03, "r²SCAN+rVV10": 0.05, "optB88-vdW": 0.05, "RPBE": 0.12, "range": "0.09 eV, of values near zero (0.02 eV without RPBE)"}, "reaction_energy_eV": {"rev-vdW-DF2": -0.04, "r²SCAN+rVV10": 0.0, "optB88-vdW": -0.01, "RPBE": -0.01, "range": "0.04 eV, of values near zero (0.04 eV without RPBE)", "signs": "too near zero to tell"}, "rates": {"about": "By transition-state theory, at kT/h over the highest in free energy of the top and the two sides, with no tunnelling, diffusion or count of equivalent paths. Where two fragments meet, a constant is per site, and is to be multiplied by both coverages. The adsorbate's atoms vibrate harmonically on a rigid slab, with imaginary modes and those under 50 cm⁻¹ raised to that, which understates the entropy of what is loosely bound.", "°C": [200, 300, 400], "forward": {"rev-vdW-DF2_zero_point_change_to_the_top_eV": -0.05, "rev-vdW-DF2_prefactor_over_the_top_at_300_°C_per_s": "1.1e+13", "log10_rate_constant_per_s": {"rev-vdW-DF2": [13.0, 13.1, 13.1], "r²SCAN+rVV10": [13.0, 13.0, 13.1], "optB88-vdW": [13.0, 13.1, 13.1], "RPBE": [12.2, 12.4, 12.6], "range": [0.8, 0.7, 0.5], "range_without_RPBE": [0.0, 0.1, 0.0]}}, "backward": {"rev-vdW-DF2_zero_point_change_to_the_top_eV": -0.03, "rev-vdW-DF2_prefactor_over_the_top_at_300_°C_per_s": "1.1e+13", "log10_rate_constant_per_s": {"rev-vdW-DF2": [12.3, 12.5, 12.7], "r²SCAN+rVV10": [12.7, 12.8, 12.9], "optB88-vdW": [12.6, 12.7, 12.8], "RPBE": [11.9, 12.1, 12.3], "range": [0.8, 0.7, 0.6], "range_without_RPBE": [0.4, 0.3, 0.2]}}}, "in_rev-vdW-DF2": {"apart": {"AlH(acac)*": "Al to 2 Al and 2 Rh; H to 1 Rh", "Al(acac)*": "Al to 2 Al and 2 Rh", "H*": "H to 1 Al and 2 Rh"}, "along_the_path": {"before": {"eV_against_the_top_on_the_structures_mesh": -0.03, "parting_Al1–H16_Å": 2.08, "bonded": "Al to 2 Al and 2 Rh; H to 1 Rh"}, "top": {"eV_against_the_top_on_the_structures_mesh": 0.0, "parting_Al1–H16_Å": 2.58, "bonded": "Al to 2 Al and 2 Rh; H to 1 Rh"}, "after": {"eV_against_the_top_on_the_structures_mesh": -0.07, "parting_Al1–H16_Å": 3.19, "bonded": "Al to 2 Al and 2 Rh; H to 2 Rh"}}, "at_the_top": {"bonds_to_the_slab_Å": {"Al1–Rh(s)": [2.41, 2.52], "Al1–Al(s)": [2.92, 2.95], "H16–Rh(s)": [1.66]}, "own_bonds_Å": {"C2–C6": 1.49, "Al1–O7": 1.84, "C6–O7": 1.3, "C6–C8": 1.4, "C8–C10": 1.4, "C10–C11": 1.49, "Al1–O15": 1.83, "C10–O15": 1.3}, "bader_charge_e": 0.88, "bader_charges_e": {"Al1": 2.07, "C2": 0.01, "C6": 0.72, "O7": -1.31, "C8": -0.04, "C10": 0.73, "C11": 0.02, "O15": -1.31}, "work_function_eV": {"clean": 5.05, "with_it": 3.54}, "d_band_centre_of_the_bonded_atoms_when_clean_eV": -1.61, "largest_move_of_a_slab_atom_Å": 0.14, "wavenumbers_cm-1": "230i 4i 33 44 88 94 108 130 155 162 171 227 264 329 367 390 411 535 536 604 641 691 787 934 936 1001 1006 1013 1016 1170 1283 1338 1346 1357 1408 1413 1425 1428 1515 1522 1662 2912 2938 2995 3004 3058 3058 3118", "structure_Å": "Al1 0.00 0.00 1.89; C2 -1.57 2.93 4.24; H3 -1.71 3.60 3.37; H4 -1.20 3.51 5.09; H5 -2.56 2.51 4.46; C6 -0.64 1.83 3.84; O7 -1.10 1.01 2.95; C8 0.65 1.73 4.38; H9 0.97 2.47 5.11; C10 1.53 0.67 4.07; C11 2.88 0.57 4.70; H12 3.03 -0.45 5.07; H13 3.02 1.29 5.51; H14 3.64 0.74 3.92; O15 1.25 -0.25 3.20; H16 1.06 2.27 1.28; Al(s) 1.85 -1.23 -0.06; Al(s) -1.73 1.30 -0.08; Rh(s) 0.97 1.29 -0.05; Rh(s) -0.77 -1.14 -0.10"}}, "run_times": ["a search for a fragment's poses with the learned potential PET-MAD (80 atoms): 912 s on 16 vCPUs (AMD EPYC).", "a search for a step's saddles with the learned potential PET-MAD (80 atoms): 814 s on 16 vCPUs (AMD EPYC).", "rev-vdW-DF2 search for a saddle and its ends in our DFT code, with the learned potential PET-MAD choosing the steps, 6 runs (80 atoms): 102 to 2,107 s each on 16 vCPUs (AMD EPYC, Intel Xeon).", "rev-vdW-DF2 relaxation of a slab in our DFT code (64 atoms): 21 s on 16 vCPUs (AMD EPYC).", "rev-vdW-DF2 single point on a slab in our DFT code, with a search for lower electronic states, 3 runs (64 to 80 atoms): 12 to 199 s each on 16 vCPUs (AMD EPYC).", "r²SCAN+rVV10 single point on a slab in our DFT code, with a search for lower electronic states, 2 runs (64 to 80 atoms): 72 to 113 s each on 16 vCPUs (AMD EPYC).", "optB88-vdW single point on a slab in our DFT code, with a search for lower electronic states, 2 runs (64 to 80 atoms): 21 to 52 s each on 16 vCPUs (AMD EPYC, Intel Xeon).", "RPBE single point on a slab in our DFT code, with a search for lower electronic states, 2 runs (64 to 80 atoms): 18 to 85 s each on 16 vCPUs (AMD EPYC, Intel Xeon).", "searches for saddles and their ends with a learned potential, and not DFT (80 atoms): 42 s on one shared H100.", "rev-vdW-DF2 force constants of an adsorbate by finite differences in our DFT code, 3 runs (80 atoms): 340 to 453 s each on 16 vCPUs (AMD EPYC, Intel Xeon)."]}